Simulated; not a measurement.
{"formula": "CsKNbCl6", "space_group": "P-31c", "property": "magnetic ground state among collinear orders", "method": {"name": "r²SCAN+rVV10", "program": "dft", "known_error": "On insulators without a U in our tests, it told rightly whether a magnet has a net moment or is an antiferromagnet in 124 of 135, missed measured ordered moments by 0.4 μB on average, and gave an order to 9 of 22 that really have none. Its competing phases and elements may have used any of our builds. Put on one zero, their energies agreed within 0.13 meV per atom in nine of ten, but about one magnetic run in fifty ended in another state."}, "notes": ["The moments are spins alone, and a site's is that within a sphere whose radius is about 0.4 of its atom's shortest bond. That holds only a third to three quarters of a 4d or 5d ion's spin.", "Without a U, the gap in r²SCAN+rVV10 of a compound with moments on an open d shell can be several times too narrow."], "caution": "Some of these results are doubtful; see the notes after them.", "values": {"magnetic_order": "ferromagnetic", "kind_of_order_is_decided_in_this_method": false, "net_moment_μB_per_formula_unit": 1.0, "magnetisation_T": 0.037, "site_moments_μB": {"Nb": 0.64}, "list_of_orders_from_another_structure_or_filling": [{"order": "parallel spins", "energy_meV_per_magnetic_atom": 0}, {"order": "spins opposed in none of the Nb–Nb pairs at 7.58 Å and half at 7.66 Å", "energy_meV_per_magnetic_atom": 0.2}, {"order": "spins opposed in all of the Nb–Nb pairs at 7.58 Å and none at 7.66 Å", "energy_meV_per_magnetic_atom": 0.3}, {"order": "spins opposed in none of the Nb–Nb pairs at 7.58 Å and all at 7.66 Å", "energy_meV_per_magnetic_atom": 0.3}]}, "structure": {"cell": {"a": 7.582, "c": 12.627}, "sites": [["Cs", "2b", 0, 0, 0], ["K", "2c", "1/3", "2/3", 0.25], ["Nb", "2d", "2/3", "1/3", 0.25], ["Cl", "12i", 0.0669, 0.4135, 0.6379]], "relaxed_in": "r²SCAN+rVV10", "starting_structure": "a calculated one from the Alexandria database"}, "ground_state": {"method": "r²SCAN+rVV10", "program": "dft", "energy_above_hull_meV_per_atom": 92}, "notes_on_the_results": {"notes": ["By their coarse meshes of k-points, the list's energies can be several meV off.", "The runs in the list of orders had another structure, spin state or filling of the orbitals than the ground state, so their energies don't measure the coupling of its spins.", "The magnetic order is undecided, since the lowest states are too close to rank with confidence. One of them has opposed spins and no net moment, and the values are for another. The spins lie 7.6 Å or more apart and hardly couple, so they would be paramagnetic at all but the lowest temperatures.", "This is the lowest state found from 20 collinear starts. The list's distances and energies, per Nb, are from rougher runs with fewer k-points, on one structure close to the final one. With the two compared states relaxed and with the full k-points, the best other state (spins opposed in none of the pairs at 7.58 Å and all at 7.66 Å) lies 0.3 meV per Nb higher. The gap depends on the order: in r²SCAN+rVV10 and on the same k-points, another state, with opposed spins and no net moment, has a gap that is 0.09 eV wider. The list leaves out further states, from +0.3 up.", "Parallel spins gain 135 meV per Nb on leaving the crystal's symmetry, under which the electrons share a degenerate level's orbitals equally. That comes from filling some of those orbitals rather than others, together with the distortion, and mostly from the filling if the atoms hardly move.", "A distortion to a lower symmetry strains the crystal by up to 0.3% and shifts atoms by up to 0.05 Å, which is averaged out in the structure that is given."]}}